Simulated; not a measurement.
{"formula": "Cs2AgCuF6", "space_group": "I4/mmm", "property": "relaxed structure and formation energy", "method": {"name": "r²SCAN+U (U = 3 eV on Cu)", "program": "dft", "known_error": "On oxides, oxysalts and halides of mono- and divalent Cu in our tests, each left out of the fit of its elements' energies, it missed measured formation enthalpies by 0.02 eV per atom on average. Its competing phases and elements may have used any of our builds. Put on one zero, their energies agreed within 0.13 meV per atom in nine of ten, but about one magnetic run in fifty ended in another state."}, "notes": ["The hull is built from a list of measured and predicted phases of these elements, in the same method. Most of those were relaxed by a learned potential and then loosely by DFT, which in a few left the potential's cell as it was.", "The energies of the metals with a U, and of O₂, F₂ and Cl₂, each have a shift that is fitted to measured formation enthalpies.", "A label such as F1 counts that element's sites, in the structure's order.", "The formation energy is relative to bcc Cs, fcc Ag, Cu's fitted energy and F₂'s fitted energy.", "Our list of phases has no other structure of this formula, so none was compared.", "Its gap is called direct or indirect in the zone of the magnetic cell, which is twice as large as the crystal's primitive cell and folds its bands.", "r²SCAN+U can choose the wrong magnetic order, or give one to a crystal that really has none.", "Where Cu is beyond divalent, the gap and the moments can be false: r²SCAN with a U gave both to LaCuO₃, whose films are paramagnetic metals (Wang et al., arXiv:2504.07369, 2025)."], "caution": "Some of these results are doubtful; see the notes after them.", "values": {"formation_energy_eV_per_atom": -2.23, "energy_above_hull_meV_per_atom": 9, "band_gap_eV": 0.27, "gap_is_direct": true, "least_direct_gap_eV": 0.27, "density_g_per_cm3": 5.5, "volume_Å3_per_atom": 16.64, "magnetic_order": "antiferromagnetic", "kind_of_order_is_decided_in_this_method": true, "net_moment_μB_per_formula_unit": 0.0, "dimensions_of_bonding": 3, "is_polar": false, "nearest_neighbours_Å": {"Cu–F": 1.92, "Ag–F": 2.05, "Cs–F": 3.06}, "neighbours": {"Cs": "12 F (4 at 3.06 and 8 at 3.12 Å) [CsF₁₂ cuboctahedron]", "Ag": "6 F (2 at 2.05 and 4 at 2.40 Å, the nearest two 180° apart) [AgF₆ octahedron, uneven bonds]", "Cu": "6 F (4 at 1.92 and 2 at 2.42 Å) [CuF₆ octahedron, uneven bonds]", "F1": "1 Ag at 2.05 Å, 1 Cu at 2.42 Å (Ag–F–Cu 180°) and 4 Cs at 3.06 Å", "F2": "1 Cu at 1.92 Å, 1 Ag at 2.40 Å (Cu–F–Ag 180°) and 4 Cs at 3.12 Å"}, "shortest_distances_of_other_pairs_Å": {"Cs–Ag": 3.78, "Cs–Cu": 3.78}, "lowest_mixture_of_other_formulas": [{"formula": "CsAgF3", "space_group": "I4/mcm", "share_of_atoms": 0.5, "formation_energy_eV_per_atom": -2.098, "structure_is_from": "the Materials Project"}, {"formula": "Cs7Cu6F19", "space_group": "P2_1/c", "share_of_atoms": 0.4, "formation_energy_eV_per_atom": -2.425, "structure_is_from": "the Materials Project"}, {"formula": "CsCu2F5", "space_group": "P2_1/c", "share_of_atoms": 0.1, "formation_energy_eV_per_atom": -2.2}], "energy_above_that_mixture_meV_per_atom": 9}, "structure": {"cell": {"a": 6.1, "c": 8.943}, "sites": [["Cs", "4d", 0, 0.5, 0.25], ["Ag", "2a", 0, 0, 0], ["Cu", "2b", 0, 0, 0.5], ["F", "4e", 0, 0, 0.2293], ["F", "8h", 0.278, 0.278, 0]], "relaxed_in": "r²SCAN+U (U = 3 eV on Cu)", "before_relaxation": {"source": "a calculated one from the Open Quantum Materials Database", "space_group": "I4/mmm", "cell": {"a": 5.998, "c": 8.728}, "sites": [["Cs", "4d", 0, 0.5, 0.25], ["Ag", "2a", 0, 0, 0], ["Cu", "2b", 0, 0, 0.5], ["F", "4e", 0, 0, 0.2528], ["F", "8h", 0.2719, 0.2719, 0]]}}, "notes_on_the_results": {"notes": ["DFT reaches this structure both by itself and after a learned potential has taken the relaxation's first steps. No distortion of lower symmetry was looked for, except any that an order of spins or orbitals brings, so the crystal may be unstable against one.", "Through its 6 F, Ag shares corners with 6 Cu. Through its 6 F, Cu shares corners with 6 Ag. That count leaves out Cs.", "The relaxed crystal is itself among the listed phases, one from OQMD.", "Occupations of the d shells' natural orbitals, out of 1 for each spin, with U = 3 eV on Cu: Cu, majority 1.00 × 2, 0.99 × 2, 0.98 and minority 1.00 × 2, 0.99, 0.96, 0.26.", "The electrons with a U may settle in several states, and this is the lowest that a search found in this cell.", "The crystal has moments on Ag, which has no U, and in our tests on such compounds so narrow a gap in r²SCAN+U was typically a seventh of HSE06's."]}, "run_times": {"relaxation_and_ground_state": ["The learned potential PET-MAD, first guess at the structure, which DFT may not use (10 atoms): 10 s on 4 vCPUs (AMD EPYC).", "r²SCAN+U single point, 17 runs: from 7 s (10 atoms, 75 k-points, spin-polarised) to 27 s (10 atoms, 6×6×6 k-mesh, spin-polarised) on 4 vCPUs, summing to 4.2 min.", "r²SCAN+U single point, 2 runs (20 atoms, spin-polarised): 11 s (108 k-points) and 12 s (64 k-points, light settings) on 16 vCPUs.", "r²SCAN+U search for the lowest filling of the orbitals, 3 runs (spin-polarised, light settings): from 11 s to 20 s (both of those: 10 atoms, 16 k-points) on 4 vCPUs, summing to 45 s.", "r²SCAN+U relaxation, 3 runs (spin-polarised): from 12 s (10 atoms, 6×6×6 k-mesh, 7 steps) to 16 s (20 atoms, 64 k-points, 5 steps) on 16 vCPUs (Intel Xeon), summing to 42 s.", "r²SCAN+U single point with band energies, 2 runs (20 atoms, 108 k-points, spin-polarised): 13 s (bands at 23 k-points) and 41 s (bands at 64 k-points) on 16 vCPUs.", "Together these used 52 vCPU-minutes."]}}